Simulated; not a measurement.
{"formula": "Li2YScTe4", "space_group": "P2/m", "property": "Bader charges", "method": {"name": "r²SCAN+rVV10, with Bader's analysis of the density", "program": "our DFT code", "known_error": "In our tests on over 100 crystals, our DFT code's and VASP's mean charges of an element differed by 0.01 e in the median, and by about 0.3 e at most, in perchlorates, where our DFT code's match a calculation with all the electrons."}, "notes": ["A Bader charge is not an oxidation state: in a salt it's usually smaller, and in an alloy it also counts how the atoms share the space.", "Our own script averages the atoms' charges, and gives any maximum of the density on a bond between two like atoms of a non-metal or metalloid to those atoms.", "The values leave out spin–orbit coupling.", "The remaining notes are on the crystal's structure and ground state.", "Without spin–orbit coupling, a narrow gap in r²SCAN+rVV10 of a compound of Sb, Te, Hg or Tl can be too wide as well as too narrow.", "With spin–orbit coupling a gap in r²SCAN+rVV10 is usually too narrow, so it needn't be nearer the real one than the gap without."], "values": {"mean_charges_e": {"Li": 0.9, "Y": 1.85, "Sc": 1.72, "Te": -1.34}, "mean_basin_volumes_Å3": {"Li": 4.2, "Y": 16.0, "Sc": 12.0, "Te": 45.1}}, "structure": {"cell": {"a": 7.344, "b": 4.235, "c": 7.388, "beta": 109.28}, "sites": [["Li", "1a", 0, 0, 0], ["Li", "1e", 0.5, 0.5, 0], ["Y", "1f", 0, 0.5, 0.5], ["Sc", "1g", 0.5, 0, 0.5], ["Te", "2m", 0.261, 0, 0.7526], ["Te", "2n", 0.2615, 0.5, 0.254]], "relaxed_in": "r²SCAN+rVV10", "starting_structure": "a calculated one from the Alexandria database"}, "ground_state": {"method": "r²SCAN+rVV10", "program": "our DFT code", "energy_above_hull_meV_per_atom": 16, "magnetic_order": "none"}, "run_times": {"this_property": ["Our DFT code, r²SCAN+rVV10 single point with Bader charges (8 atoms, 168 k-points): 24 s on 4 vCPUs (Intel Xeon)."]}}